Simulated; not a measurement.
{"formula": "Pd2NbIn", "space_group": "P4/mmm", "property": "plasma frequency and Fermi velocity", "method": {"name": "r²SCAN", "program": "The DFT code and BoltzTraP2 26.3.1", "known_error": "In our tests on 28 metals, its plasma frequencies missed the measured ones by 13% in the median and were mostly too high, most of all in the magnets Fe and FeSn, at 1.7 and 2.6 times the measured."}, "notes": ["BoltzTraP2 interpolated the bands from 12949 irreducible k-points. The sums over the Fermi surface are at 300 K, without spin–orbit coupling. The plasma frequency is Drude's, unscreened. All electrons are taken to have one mean free path λ, which isn't calculated. Correlations that make electrons heavier are left out."], "values": {"plasma_frequency_eV": 6.05, "rms_fermi_velocity_1e5_m_per_s": 5.91, "resistivity_times_mean_free_path_1e-16_ohm_m2": 8.62, "lowest_plasma_frequency_eV": 5.92, "highest_plasma_frequency_eV": 6.12, "resistivity_times_mean_free_path_along_best_axis_1e-16_ohm_m2": 8.01, "resistivity_times_mean_free_path_along_worst_axis_1e-16_ohm_m2": 10.2}, "structure": {"cell": {"a": 2.952, "c": 7.698}, "sites": [["Pd", "2g", 0, 0, 0.2486], ["Nb", "1c", 0.5, 0.5, 0], ["In", "1d", 0.5, 0.5, 0.5]], "relaxed_in": "r²SCAN", "starting_structure": "a calculated one from the Alexandria database"}, "ground_state": {"method": "r²SCAN", "program": "dft", "energy_above_hull_meV_per_atom": 74, "magnetic_order": "none"}, "notes_on_the_results": {"notes": ["The plasma frequency is 6.12 eV in the ab plane and 5.92 along c, with a root mean square of 6.05. On their own k-mesh, these sums have 0.67 states per eV and atom at the Fermi level.", "The resistivity times λ is 8.01 × 10⁻¹⁶ Ω m² in the ab plane and 10.2 along c, with a harmonic mean of 8.62."]}, "run_times": {"this_property": ["r²SCAN single point with band energies, 8 runs (4 atoms, 845 k-points): from 8 s to 20 s (both of those: bands at 320 k-points) on 4 vCPUs, summing to 1.8 min.", "r²SCAN single point with band energies, 10 runs (4 atoms, 845 k-points): from 7 s (bands at 1,768 k-points) to 22 s (bands at 2,158 k-points) on 16 vCPUs, summing to 1.7 min.", "BoltzTraP2, band interpolation and Boltzmann transport, 4 runs (4 atoms, 5 bands): from 7 s (115 irreducible k-points) to 27 s (1,768 irreducible k-points) on 4 vCPUs (AMD EPYC), summing to 59 s.", "BoltzTraP2, band interpolation and Boltzmann transport, 2 runs (4 atoms, 5 bands): 1.8 min (4,752 irreducible k-points) and 16 min (12,949 irreducible k-points) on 32 vCPUs (AMD EPYC).", "Together these used 9.9 vCPU-hours."]}}